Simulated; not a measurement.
{"formula": "SrEuAg2Te2F2", "space_group": "P4mm", "property": "band gap", "method": {"name": "HSE06, without phonons or spin–orbit coupling", "program": "our DFT code", "known_error": "In our tests on three rock-salt chalcogenides of divalent europium, HSE06's gap was 1 to 1.5 eV narrower than the measured one, and we have no test on its other compounds."}, "notes": ["The least direct gap is taken within one spin.", "With divalent europium this gap depends on the code: VASP's is usually about 0.3 eV narrower than our DFT code's.", "Spin–orbit coupling, which is left out, may narrow this gap.", "In our tests on 257 tellurides, it took 0.2 eV off the gap in the median, and up to 0.6.", "HSE06 with spin–orbit coupling isn't set up here for magnets.", "The remaining notes are on the crystal's structure and ground state.", "r²SCAN can make the volume of a compound of divalent Eu 5% too small.", "r²SCAN puts europium's filled 4f states too high, so the real gap may be much wider than r²SCAN's.", "The ground state's two gaps alone don't show whether spin–orbit coupling has inverted the bands.", "r²SCAN can choose the wrong magnetic order, or give one to a crystal that really has none."], "caution": "The crystal's structure or ground state is in some doubt; see the notes after the results.", "values": {"band_gap_eV": 2.05, "gap_type": "indirect, but nearly direct", "valence_top_at": "Z", "conduction_bottom_at": "Γ", "least_direct_gap_eV": 2.07, "least_direct_gap_at": "Γ", "band_gap_with_spin_orbit_eV": null}, "structure": {"cell": {"a": 4.312, "c": 9.686}, "sites": [["Ag", "2c", 0.5, 0, 0], ["Sr", "1a", 0, 0, 0.3684], ["Eu", "1b", 0.5, 0.5, 0.6412], ["Te", "1a", 0, 0, 0.7998], ["Te", "1b", 0.5, 0.5, 0.2002], ["F", "2c", 0.5, 0, 0.503]], "relaxed_in": "r²SCAN", "starting_structure": "a calculated one from the Open Quantum Materials Database"}, "ground_state": {"method": "r²SCAN", "program": "our DFT code", "energy_above_hull_meV_per_atom": 7, "band_gap_eV": 0.47, "band_gap_with_spin_orbit_eV": 0.2, "magnetic_order": "ferromagnetic", "kind_of_order_is_decided_in_this_method": false}, "notes_on_the_results": {"notes": ["Both edges belong to the majority spin.", "The remaining notes are on the crystal's structure and ground state.", "The magnetic order is undecided, since the lowest states are too close to rank with confidence.", "The gap depends on the order: in r²SCAN and on the same k-points, another state, with opposed spins and no net moment, has a gap that is 0.10 eV wider."]}, "run_times": {"this_property": ["Our DFT code, HSE06 single point with band energies (8 atoms, 75 k-points, bands at 5 k-points, spin-polarised): 48 s on 16 vCPUs (Intel Xeon)."]}}